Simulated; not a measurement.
{"formula": "Tl2IrF6", "space_group": "P-3m1", "property": "altermagnetism and spin splitting", "method": {"name": "r²SCAN", "program": "dft", "known_error": "Its classing of a given order agreed with a second analysis for all 137 antiferromagnets in our tests, so it is as sure as the calculated order and structure."}, "notes": ["These values belong to the calculated collinear order, which may well not be the real one, and another order would have others.", "The values leave out spin–orbit coupling.", "The remaining notes are on the crystal's structure and ground state.", "With spin–orbit coupling a gap in r²SCAN is usually too narrow, so it needn't be nearer the real one than the gap without.", "The magnetic orders were compared without spin–orbit coupling, which is strong on Ir, and can change which is lowest.", "r²SCAN can choose the wrong magnetic order, or give one to a crystal that really has none."], "caution": "The crystal's structure or ground state is in some doubt; see the notes after the results.", "structure": {"cell": {"a": 5.969, "c": 4.771}, "sites": [["Tl", "2d", "1/3", "2/3", 0.2916], ["Ir", "1a", 0, 0, 0], ["F", "6i", 0.1577, 0.8423, 0.7758]], "relaxed_in": "r²SCAN", "starting_structure": "a calculated one, made by putting other elements into a structure from the Materials Project or the Crystallography Open Database and relaxing it with the learned potential PET-OMat"}, "values": {"is_altermagnet": false, "largest_spin_moment_within_a_sphere_μB": 0.52}, "ground_state": {"method": "r²SCAN", "program": "dft", "energy_above_hull_meV_per_atom": 0, "magnetic_order": "antiferromagnetic"}, "notes_on_the_results": {"notes": ["In the calculated order, spins are opposed in all of the Ir–Ir pairs at 4.77 Å and in 2/3 at 5.97 Å. The real crystal's pattern can be another.", "It isn't an altermagnet, since a translation takes one spin's atoms to the other's, which makes the two spins' bands the same at every k-point. None of the orders that were searched is one.", "The remaining notes are on the crystal's structure and ground state.", "Without a U, the gap in r²SCAN of a compound with moments on an open d shell can be several times too narrow.", "Spin–orbit coupling takes the ground state's largest spin moment from 0.52 to 0.28 μB."]}}